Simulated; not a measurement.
{"material": "amorphous SiO₂", "defect": "interstitial Fe", "method": "These results are calculated by density functional theory, in the hybrid HSE06 unless a key names another functional. The film is modelled by 6 periodic cells, with no surface, which were chosen from 12 for a low energy, a wide gap and few dangling bonds. First the learned potential PET-MAD-S 1.6 quenched them from the melt at about 80 K/ps, with springs to keep hot anions from pairing. r²SCAN then aged each by keeping whichever of over 100 local disturbances lowered it, and r²SCAN+rVV10 relaxed it to zero stress. Plain r²SCAN then relaxed its atoms once more. Each site is a random hollow of a cell. The film only relaxes about the defect, and isn't melted or annealed with it, so an impurity that was there during growth may be bonded otherwise. The search can move the defect by a bond or more, and to another place at each charge. Our plane-wave PAW DFT code relaxed each charge at fixed volume and spin, first in r²SCAN (500 eV) from distorted starts and from the neighbouring charges' structures, and then in HSE06 (450 eV) from the best of those, at the k-point (¼, ¼, ¼), with Γ too for the band edges. Spin–orbit coupling and zero-point motion are left out. Charged cells have Kumagai and Oba's correction, and vertical levels that of Gake et al., both in our own code, with the film's dielectric constants from perturbation theory in r²SCAN, at Γ in one to three of its cells.", "known_error": "In our tests, mostly on vacancies, H and main-group guests in oxides and nitrides, a site's thermodynamic level in HSE06 moved by 0.05 eV in VASP at the same structures (root mean square), by 0.2 in a cell four times as large, and by 0.2 with 60% more starts, which moved a mean of six sites by 0.1. Most hardly moved, and a few by 1 eV or more. Those starts moved HSE06's vertical levels by 0.4 eV, and formation energies in both HSE06 and r²SCAN by 0.2, apart from two sites in Si₃N₄. Where we compared them, HSE06's gaps of such cells lay from about 1.5 eV under measured ones (SiO₂ and AlN) to about 1 over (Nb₂O₅), so whether a level near an edge is in a real film's gap isn't settled.", "check_against_measurements": "In HSE06, eleven vertical levels in amorphous oxides were 0.9 eV from measured absorption, photoemission and detrapping energies (root mean square), which misses our bar of 0.6, though an absorption also has the attraction that these leave out. The error in a change was 1.2 eV, against 2.1 for predicting none. HSE06's thermodynamic levels in two silicate glasses failed against redox potentials in melts: under 80% of pairs were in order, and changes were worse than predicting none. A melt compensates each charge and these cells don't, and the errors follow the defect's charge, by about 1 eV for each unit.", "warnings": ["Some of these results are doubtful; see the notes after them."], "definitions": "A level is the Fermi level at which two relaxed charges are equal in energy, whatever barrier lies between them. A vertical level keeps the atoms of its first charge, and has no attraction between electron and hole. Each method's edges are its own highest filled and lowest empty levels of the same cell with nothing added. They can be tail states, and they and the film's own traps can lie on the miscoordinated atoms that a fast quench leaves. U is the level at which a charge gains an electron less that at which it loses one. It is given only at sites where every carrier is on or beside the defect, and the spin on the Fe changes in both steps with no bond between anions made or broken, so its mean needn't be the difference of the mean levels. A carrier counts as spread if under about half of it lies in a sphere of 15 atoms' volume. So small a cell can't hold a shallow, hydrogen-like state. A state with no unpaired electron is spin-restricted. Each method has its own state of each charge, which is the lowest that it found, except that one with a spread carrier has to be 0.7 eV lower to count, and one with a carrier trapped elsewhere 0.5 eV. Charges that weren't tried can be lower, as the film itself can trap further carriers. A bond is any contact within 0.45 Å of the covalent radii's sum that no third atom bridges at over 80°. Formation energies have the Fermi level at the method's own valence edge, and exchange atoms with bcc Fe. They leave out what the glass itself gained, where undoing the defect shows a gain. If the Fe held all the change, its formal valence would be the charge.", "charges_tried": ["+2", "+1", "0"], "charges_left_out_as_too_large_for_the_cell": ["+4", "+3"], "sites": 6, "levels": [{"charges": "+2/+1", "above_valence_edge_in_hse06_ev": {"mean": 3.14, "standard_deviation": 0.19, "sites": 6}, "below_conduction_edge_in_hse06_ev": {"mean": 4.35, "standard_deviation": 0.19, "sites": 6}, "above_valence_edge_by_site_in_hse06_ev": [3.11, 3.45, 2.94, 2.97, 3.1, 3.27], "above_valence_edge_in_r2scan_ev": {"mean": 2.02, "standard_deviation": 0.19, "sites": 6}}, {"charges": "+1/0", "above_valence_edge_in_hse06_ev": {"mean": 4.65, "standard_deviation": 0.57, "sites": 6}, "below_conduction_edge_in_hse06_ev": {"mean": 2.84, "standard_deviation": 0.57, "sites": 6}, "above_valence_edge_by_site_in_hse06_ev": [4.78, 5.16, 4.35, 4.47, 5.35, 3.79], "above_valence_edge_in_r2scan_ev": {"mean": 3.83, "standard_deviation": 0.48, "sites": 6}}], "vertical_levels": [{"from_charge": "+2", "to_charge": "+1", "above_valence_edge_in_hse06_ev": {"mean": 4.17, "standard_deviation": 0.25, "sites": 6}, "below_conduction_edge_in_hse06_ev": {"mean": 3.32, "standard_deviation": 0.25, "sites": 6}, "above_valence_edge_by_site_in_hse06_ev": [4.13, 4.5, 3.85, 4.05, 4.04, 4.45]}, {"from_charge": "+1", "to_charge": "+2", "above_valence_edge_in_hse06_ev": {"mean": 1.59, "standard_deviation": 0.92, "sites": 6}, "below_conduction_edge_in_hse06_ev": {"mean": 5.9, "standard_deviation": 0.91, "sites": 6}, "above_valence_edge_by_site_in_hse06_ev": [2.09, 2.34, 1.92, 1.9, 1.51, -0.21], "notes_on_hse06": ["At 1 of the 6 sites it lies within the valence band."]}, {"from_charge": "+1", "to_charge": "0", "above_valence_edge_in_hse06_ev": {"mean": 6.71, "standard_deviation": 0.71, "sites": 6}, "below_conduction_edge_in_hse06_ev": {"mean": 0.78, "standard_deviation": 0.7, "sites": 6}, "above_valence_edge_by_site_in_hse06_ev": [7.24, 7.12, 6.98, 6.94, 6.69, 5.3]}, {"from_charge": "0", "to_charge": "+1", "above_valence_edge_in_hse06_ev": {"mean": 2.35, "standard_deviation": 0.88, "sites": 6}, "below_conduction_edge_in_hse06_ev": {"mean": 5.14, "standard_deviation": 0.89, "sites": 6}, "above_valence_edge_by_site_in_hse06_ev": [2.33, 3.06, 1.11, 1.8, 3.58, 2.23]}], "u_by_charge_in_hse06_ev": {"+1": {"mean": 1.51, "standard_deviation": 0.57, "sites": 6}}, "states_in_hse06": [{"charge": "+2", "sites_by_where_its_carriers_lie": {"on or beside the defect": 6}, "sites_where_it_is_the_lowest_of_the_charges_tried_somewhere_in_the_gap": 6, "sites_by_unpaired_electrons": {"4": 6}, "sites_by_element_with_most_spin": {"Fe": 6}, "spin_on_the_added_Fe_where_the_state_has_unpaired_electrons": {"mean": 3.78, "standard_deviation": 0.01, "sites": 6}, "bonds_of_the_added_Fe": {"O": {"mean_number": 4.0, "mean_length_angstrom": 2.12}}, "formation_energy_in_r2scan_ev": {"mean": -2.23, "standard_deviation": 0.3, "sites": 6}}, {"charge": "+1", "sites_by_where_its_carriers_lie": {"on or beside the defect": 6}, "sites_where_it_is_the_lowest_of_the_charges_tried_somewhere_in_the_gap": 6, "sites_by_unpaired_electrons": {"3": 6}, "sites_by_element_with_most_spin": {"Fe": 6}, "spin_on_the_added_Fe_where_the_state_has_unpaired_electrons": {"mean": 3.0, "standard_deviation": 0.12, "sites": 6}, "bonds_of_the_added_Fe": {"O": {"mean_number": 2.8, "mean_length_angstrom": 2.11}, "Si": {"mean_number": 0.2, "mean_length_angstrom": 2.46}}, "formation_energy_in_r2scan_ev": {"mean": -0.21, "standard_deviation": 0.25, "sites": 6}}, {"charge": "0", "sites_by_where_its_carriers_lie": {"on or beside the defect": 6}, "sites_where_it_is_the_lowest_of_the_charges_tried_somewhere_in_the_gap": 6, "sites_by_unpaired_electrons": {"4": 6}, "sites_by_element_with_most_spin": {"Fe": 6}, "spin_on_the_added_Fe_where_the_state_has_unpaired_electrons": {"mean": 3.82, "standard_deviation": 0.13, "sites": 6}, "bonds_of_the_added_Fe": {"O": {"mean_number": 1.2, "mean_length_angstrom": 2.02}, "Si": {"mean_number": 0.7, "mean_length_angstrom": 2.38}}, "formation_energy_in_r2scan_ev": {"mean": 3.63, "standard_deviation": 0.69, "sites": 6}}], "film": {"cells": 6, "atoms_in_a_cell": {"O": 72, "Si": 36}, "atoms_of_all_its_cells_by_number_of_bonds_in_r2scan": {"O": {"2": 432}, "Si": {"4": 216}}, "density_in_r2scan_rvv10_g_per_cm3": 2.26, "static_dielectric_constant_in_r2scan": 3.8, "electronic_dielectric_constant_in_r2scan": 2.14, "gap_in_hse06_ev": 7.49, "gap_in_r2scan_ev": 6.37, "cells_found_to_trap_one_hole_stably_with_nothing_added_in_hse06": "2 of 6", "cells_found_to_trap_one_electron_stably_with_nothing_added_in_hse06": "1 of 6"}, "notes_on_the_results": {"warnings": ["HSE06 often shares a hole between two O in silica, as at five of our six sites of Al there, where spin resonance finds it on one."]}, "run_times": ["a batch of r²SCAN relaxations in our DFT code, 121 runs (108 to 109 atoms): 12 to 2,700 s each on 16 vCPUs (AMD EPYC, Intel Xeon).", "a batch of r²SCAN single points in our DFT code, 6 runs (108 atoms): 9 to 12 s each on 16 vCPUs (AMD EPYC).", "a batch of HSE06 relaxations in our DFT code, 32 runs (108 to 109 atoms): 43 to 4,438 s each on 16 vCPUs (AMD EPYC).", "a batch of HSE06 single points in our DFT code, 12 runs (108 to 109 atoms): 28 to 5,295 s each on 16 vCPUs (AMD EPYC)."]}